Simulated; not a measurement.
{"formula": "ScHf4TaGe4", "space_group": "P4/m", "property": "Bader charges", "method": {"name": "r²SCAN, with Bader's analysis of the density", "program": "our DFT code", "known_error": "In our tests on over 100 crystals, our DFT code's and VASP's mean charges of an element differed by 0.01 e in the median, and by about 0.3 e at most, in perchlorates, where our DFT code's match a calculation with all the electrons."}, "notes": ["A Bader charge is not an oxidation state: in a salt it's usually smaller, and in an alloy it also counts how the atoms share the space.", "Our own script averages the atoms' charges, and gives any maximum of the density on a bond between two like atoms of a non-metal or metalloid to those atoms.", "Electrons between the atoms, as in an electride, count as an atom's unless the density has a maximum there.", "The values leave out spin–orbit coupling."], "caution": "The crystal's structure or ground state is in some doubt; see the notes after the results.", "values": {"mean_charges_e": {"Sc": 1.36, "Hf": 1.25, "Ta": 0.22, "Ge": -1.64}, "mean_basin_volumes_Å3": {"Sc": 12.0, "Hf": 16.1, "Ta": 19.8, "Ge": 22.0}}, "structure": {"cell": {"a": 7.02, "c": 3.74}, "sites": [["Sc", "1a", 0, 0, 0], ["Hf", "4k", 0.1803, 0.3387, 0.5], ["Ta", "1c", 0.5, 0.5, 0], ["Ge", "4j", 0.1295, 0.6329, 0]], "relaxed_in": "r²SCAN", "starting_structure": "a calculated one, made by putting other elements into a structure from the Materials Project or the Crystallography Open Database and relaxing it with the learned potential PET-OMat"}, "ground_state": {"method": "r²SCAN", "program": "our DFT code", "energy_above_hull_meV_per_atom": 39, "magnetic_order": "ferromagnetic"}, "notes_on_the_results": {"notes": ["The remaining notes are on the crystal's structure and ground state.", "DFT often gives a metal weak moments that the real one lacks, so this one's may not be real."]}, "run_times": {"this_property": ["Our DFT code, r²SCAN single point with Bader charges (10 atoms, 450 k-points, spin-polarised): 43 s on 16 vCPUs (AMD EPYC)."]}}